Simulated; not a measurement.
{"guest": "Ti", "face": "CoSi(100)", "about": "Ti in place of Si, from the face inwards. That bears on whether it gathers at the face of a growing film of CoSi, or is buried in it. The face was cut from the crystal with a = 4.42 Å, with Co and Si outermost. In r²SCAN+rVV10 a thinner clean slab has a lower magnetic state, which isn't used.", "method": "Plane-wave PAW DFT in VASP 6.6.1, with its usual datasets at 450 eV. rev-vdW-DF2 made the structures, from the proposals of the learned potential PET-MAD. RPBE, BEEF-vdW and r²SCAN+rVV10 are single points on those, with all lengths scaled to each one's own lattice. The face is an ideal one, in a small cell with no other defect, and energies are electronic unless they say otherwise. The slab is Co40Si40, 9.7 Å thick with its lowest 24 atoms held, in a cell of 0.78 nm² by 23.3 Å. Its k-mesh is 3×3 for structures and 4×4 shifted for energies, which are extrapolated from a Gaussian smearing of 0.2 eV, and have a dipole correction. The slab's runs have no spin, and each state was tested for a magnet from one start in rev-vdW-DF2. Against rev-vdW-DF2's, lengths are +0.9% in RPBE, +0.3% in BEEF-vdW, -0.9% in r²SCAN+rVV10. The guest is counted from solid Ti, and the atom that it replaces from solid Si, which needn't be in equilibrium with this compound.", "search": "One Si atom was replaced in each of 4 of its planes. At each site, PET-MAD relaxed 32 starts up to 1.5 Å off the site, and DFT the lowest one or two that stayed within 2.4 Å of it and left the other atoms on theirs. Any structure in which whole planes of the film had slid was set aside, even if lower, since these values are for the unfaulted film. The guest may be lower between the atoms, on top of the face, or where a neighbour has filled the site, none of which is sought here, and nor is any barrier.", "known_errors": ["Our check against measurements, mostly quoted ones, had only lone atoms in pure metals, with no halogen and only two on a lattice site. It added the interstitials' zero-point energies. For the deepest H's energy against the enthalpy of solution in the bulk, in 14 cases (H), rev-vdW-DF2 was off by a mean 0.11 eV (24% of their mean size), and by 21% in the changes between them, which met our mark. The first figure is 42% in RPBE, 52% in BEEF-vdW and 23% in r²SCAN+rVV10. For the face's state against the deepest, beside the enthalpy of segregation, in 15 cases (C, S, Si and H), rev-vdW-DF2 was off by a mean 0.29 eV (23% of their mean size), and by 56% in the changes between them, which missed our mark. The first figure is 25% in RPBE, 25% in BEEF-vdW and 30% in r²SCAN+rVV10. Those on a lattice site were off by 0.70 eV (50%) and 0.75 eV (79%), against measurements that we had marked beforehand as weak.", "In random samples, the differences between a case's states and tops moved by a mean 0.01 eV (1% of their mean size) and at most 0.10 eV, in 174 cases, with two more k-points each way in rev-vdW-DF2. Lone atoms' formation energies then moved by a mean 0.01 eV (1% of their mean size) and at most 0.14 eV, in 171 cases. The Bader charges' grid wasn't tested.", "Our DFT code, a second code with its own datasets, differed on the energies between states and tops by a mean 0.02 eV (1% of their mean size) and at most 0.14 eV, in 122 cases, and in r²SCAN+rVV10 by a mean 0.02 eV (1% of their mean size) and at most 0.15 eV, in 122 cases. It didn't repeat the formation energies.", "On lattice sites, a larger slab moved those differences in rev-vdW-DF2 by a mean 0.11 eV (13% of their mean size) and at most 0.53 eV, in 18 cases, and the formation energies by a mean 0.09 eV (5% of their mean size) and at most 0.59 eV, in 20 cases.", "Between the atoms, a larger slab moved those differences in rev-vdW-DF2 by a mean 0.08 eV (4% of their mean size) and at most 0.37 eV, in 9 cases, and the formation energies by a mean 0.05 eV (4% of their mean size) and at most 0.20 eV, in 9 cases.", "With three times the starts, on the same potential, 1 of 119 states and 1 of 15 tops were new or over 0.05 eV lower."], "sites": [{"site_under_the_outermost_atoms_Å": 0.0, "the_guest_lies": "in the site", "formation_energy_eV": {"rev-vdW-DF2": 0.15, "RPBE": 0.2, "BEEF-vdW": 0.18, "r²SCAN+rVV10": 0.2, "range": "0.05 eV, 27% of their mean size", "signs": "agree"}, "energy_over_that_at_4.4_Å_eV": {"rev-vdW-DF2": 0.03, "RPBE": 0.0, "BEEF-vdW": -0.01, "r²SCAN+rVV10": -0.06, "range": "0.09 eV, of values near zero", "signs": "too near zero to tell"}, "in_rev-vdW-DF2": {"move_off_the_site_Å": 0.23, "height_over_the_clean_face's_outermost_atoms_Å": 0.2, "nearest_neighbours_Å": {"Co": [2.42, 2.45, 2.45, 2.48, 2.5], "Si": [2.68, 2.73, 2.8]}, "bader_charge_e": 1.15, "largest_move_of_a_film_atom_Å": 0.07, "it_and_its_neighbours_Å": "Ti 0.00 0.00 0.20; Co 2.17 0.00 -0.87; Co -0.93 2.24 -0.08; Co -0.94 -2.24 -0.09; Co -2.25 -0.03 -0.85; Co 0.00 -0.93 -2.11; Si 1.31 2.19 -0.61; Si 1.29 -2.27 -0.61; Si -0.86 1.29 -2.13"}}, {"site_under_the_outermost_atoms_Å": 0.6, "the_guest_lies": "in the site", "formation_energy_eV": {"rev-vdW-DF2": -0.09, "RPBE": 0.0, "BEEF-vdW": -0.04, "r²SCAN+rVV10": -0.02, "range": "0.09 eV, of values near zero", "signs": "too near zero to tell"}, "energy_over_that_at_4.4_Å_eV": {"rev-vdW-DF2": -0.2, "RPBE": -0.2, "BEEF-vdW": -0.23, "r²SCAN+rVV10": -0.28, "range": "0.08 eV, 35% of their mean size", "signs": "agree"}, "in_rev-vdW-DF2": {"move_off_the_site_Å": 0.08, "height_over_the_clean_face's_outermost_atoms_Å": -0.56, "nearest_neighbours_Å": {"Co": [2.31, 2.35, 2.42, 2.46, 2.5, 2.63], "Si": [2.69, 2.72, 2.82]}, "bader_charge_e": 1.21, "largest_move_of_a_film_atom_Å": 0.11, "it_and_its_neighbours_Å": "Ti 0.00 0.00 -0.56; Co -2.24 0.02 -0.01; Co 2.29 0.07 -0.03; Co 0.87 -2.24 -0.87; Co 0.86 2.28 -0.86; Co -1.35 1.36 -2.17; Co -0.04 -0.90 -3.03; Si -1.41 -2.21 0.05; Si -1.41 2.25 0.04; Si -2.16 -0.85 -2.15"}}, {"site_under_the_outermost_atoms_Å": 3.0, "the_guest_lies": "in the site", "formation_energy_eV": {"rev-vdW-DF2": 0.09, "RPBE": 0.18, "BEEF-vdW": 0.17, "r²SCAN+rVV10": 0.22, "range": "0.13 eV, 79% of their mean size", "signs": "agree"}, "energy_over_that_at_4.4_Å_eV": {"rev-vdW-DF2": -0.02, "RPBE": -0.03, "BEEF-vdW": -0.03, "r²SCAN+rVV10": -0.04, "range": "0.02 eV, of values near zero", "signs": "too near zero to tell"}, "in_rev-vdW-DF2": {"move_off_the_site_Å": 0.03, "height_over_the_clean_face's_outermost_atoms_Å": -2.95, "nearest_neighbours_Å": {"Co": [2.4, 2.4, 2.43, 2.43, 2.44, 2.44, 2.48], "Si": [2.69, 2.73, 2.74, 2.74, 2.75, 2.8]}, "bader_charge_e": 1.23, "largest_move_of_a_film_atom_Å": 0.14, "it_and_its_neighbours_Å": "Ti 0.00 0.00 -2.95; Co -2.24 0.02 -2.10; Co -0.06 0.95 -0.75; Co -0.93 2.24 -2.99; Co 2.29 0.01 -2.14; Co -0.91 -2.26 -3.03; Co 1.39 -1.38 -4.41; Co 0.03 0.89 -5.26; Si 1.38 -2.18 -2.19; Si 1.34 2.24 -2.14; Si 2.19 0.83 -4.38; Si -0.82 -1.37 -5.18; Si -2.21 0.85 -4.36; Si -0.88 -1.31 -0.64"}}, {"site_under_the_outermost_atoms_Å": 4.4, "the_guest_lies": "in the site", "formation_energy_eV": {"rev-vdW-DF2": 0.11, "RPBE": 0.21, "BEEF-vdW": 0.19, "r²SCAN+rVV10": 0.26, "range": "0.15 eV, 78% of their mean size", "signs": "agree"}, "in_rev-vdW-DF2": {"move_off_the_site_Å": 0.09, "height_over_the_clean_face's_outermost_atoms_Å": -4.33, "nearest_neighbours_Å": {"Co": [2.4, 2.41, 2.43, 2.43, 2.43, 2.43, 2.44], "Si": [2.7, 2.71, 2.72, 2.74, 2.74, 2.76]}, "bader_charge_e": 1.23, "largest_move_of_a_film_atom_Å": 0.18, "it_and_its_neighbours_Å": "Ti 0.00 0.00 -4.33; Co 0.04 -0.88 -2.10; Co 1.38 1.39 -2.93; Co -0.91 2.25 -4.34; Co 2.26 0.01 -5.25; Co -2.25 -0.01 -5.27; Co -0.94 -2.25 -4.35; Co 0.01 -0.94 -6.58; Si 1.36 2.17 -5.17; Si -0.83 1.37 -2.15; Si 2.19 -0.84 -2.95; Si -2.22 -0.86 -2.98; Si 1.33 -2.24 -5.19; Si -0.87 1.33 -6.59"}}], "doubts": ["Some of these results are doubtful; see the notes after them."], "notes_on_the_results": {"doubts": ["The clean slab may be a magnet, as its test with spin gave no usable energy."]}, "run_times": ["rev-vdW-DF2 single points on a crystal at several volumes in VASP, 3 runs (2 to 8 atoms): 395 to 539 s each on 16 vCPUs (AMD EPYC).", "RPBE single points on a crystal at several volumes in VASP, 3 runs (2 to 8 atoms): 23 to 93 s each on 16 vCPUs (AMD EPYC).", "BEEF-vdW single points on a crystal at several volumes in VASP, 3 runs (2 to 8 atoms): 395 to 598 s each on 16 vCPUs (AMD EPYC).", "r²SCAN+rVV10 single points on a crystal at several volumes in VASP, 3 runs (2 to 8 atoms): 160 to 367 s each on 16 vCPUs (AMD EPYC).", "a search with the learned potential PET-MAD, 5 runs (80 atoms): 57 to 114 s each on 16 vCPUs (AMD EPYC).", "rev-vdW-DF2 relaxation of a slab in VASP, with the learned potential PET-MAD choosing the steps, 6 runs (80 atoms): 654 to 1,253 s each on 16 vCPUs (AMD EPYC, Intel Xeon).", "rev-vdW-DF2 single point on a slab in VASP, with Bader's charges by critic2, 5 runs (80 atoms): 539 to 998 s each on 16 vCPUs (AMD EPYC).", "RPBE, BEEF-vdW and r²SCAN+rVV10 single points on a slab in VASP, 5 runs (80 atoms): 2,099 to 6,143 s each on 16 vCPUs (AMD EPYC, Intel Xeon).", "rev-vdW-DF2 test for spin in VASP, 5 runs (80 atoms): 2,748 to 10,015 s each on 16 vCPUs (AMD EPYC)."]}